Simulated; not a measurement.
{"formula": "FeOF", "space_group": "P2_1/c", "property": "magnetic ordering temperature, exchange couplings and magnons", "method": {"name": "r²SCAN linear response, with a classical Monte Carlo", "program": "The DFT code and UppASD 6.0.2"}, "notes": ["The spins are turned slightly, with all the electrons free to relax, and the energy is mapped on E = −Σ J e·e over pairs of unit vectors, so a positive J favours parallel spins.", "The magnons are from linear spin-wave theory without anisotropy.", "The response leaves out the U with which the crystal was relaxed.", "The Curie–Weiss temperature is much rougher than an ordering temperature, and can have the wrong sign where couplings compete.", "A coupling's neighbours are the number of such pairs that an atom of its first site has, on average.", "With the same couplings, quantum spins S would have mean-field and Curie–Weiss temperatures (S + 1)/S times as large as these classical ones.", "The remaining notes are on the crystal's structure and ground state.", "In our tests on oxides, the gap in r²SCAN with a U missed measured ones by 0.5 eV on average, and was about as often too wide as too narrow.", "r²SCAN+U can choose the wrong magnetic order, or give one to a crystal that really has none."], "caution": "The crystal's structure or ground state is in some doubt; see the notes after the results.", "values": {"neel_temperature_K": 709, "mean_field_temperature_K": 1170, "curie_weiss_temperature_K": -1310, "model_keeps_the_order": true, "magnon_bandwidth_meV": 135, "fastest_magnon_speed_km_per_s": 38, "slowest_magnon_speed_km_per_s": 23, "mean_spins_with_what_they_induce_μB": {"Fe": 4.69}, "chief_couplings": [{"pair": "Fe–Fe", "distance_Å": 2.88, "neighbours": 1, "spins": "parallel", "J_meV": -8.9}, {"pair": "Fe–Fe", "distance_Å": 3.34, "neighbours": 2, "spins": "opposed", "J_meV": -71.5}, {"pair": "Fe–Fe", "distance_Å": 3.43, "neighbours": 1, "spins": "parallel", "J_meV": -2.6}, {"pair": "Fe–Fe", "distance_Å": 3.51, "neighbours": 2, "spins": "opposed", "J_meV": -78.2}, {"pair": "Fe–Fe", "distance_Å": 3.75, "neighbours": 2, "spins": "opposed", "J_meV": -8.8}, {"pair": "Fe–Fe", "distance_Å": 3.82, "neighbours": 2, "spins": "opposed", "J_meV": -2.4}, {"pair": "Fe–Fe", "distance_Å": 6.22, "neighbours": 1, "spins": "parallel", "J_meV": -6.3}]}, "measured": ["Measured on FeOF (P42/mnm): Néel temperature 317 K.", "Measured on FeOF (P42/mnm): Néel temperature 315 K."], "structure": {"cell": {"a": 5.016, "b": 4.632, "c": 5.666, "beta": 91.19}, "sites": [["Fe", "4e", 0.219, 0.0263, 0.1667], ["O", "4e", 0.0817, 0.2257, 0.8891], ["F", "4e", 0.4241, 0.7353, 0.3734]], "relaxed_in": "r²SCAN+U (U = 2.5 eV on Fe)", "starting_structure": "a calculated one from the Materials Project"}, "ground_state": {"method": "r²SCAN+U", "program": "dft", "energy_above_hull_meV_per_atom": 14, "magnetic_order": "antiferromagnetic"}, "notes_on_the_results": {"notes": ["In this calculation it is an insulator.", "All of one atom's couplings add up to: Fe +302 meV. In such a sum each counts as positive where it favours this order. The model fades them out between 7 and 14 Å, and each sum is of the faded ones, though the chief couplings are given whole. In the model, parallel spins lie 320 meV per spin above this order, with the structure held.", "In the model this order is stable against every small turn, so no spiral, canting or other order lies lower.", "The response is on a k-mesh of 160 points, with a smearing of 0.05 eV.", "For Cr, Mn, Fe and Ni, r²SCAN's couplings are usually too strong (judging by Alaei et al., arXiv:2504.15764). Classical spins order too low, which partly hides that in the temperature.", "The remaining notes are on the crystal's structure and ground state.", "Another structure of this formula, one from the Materials Project in space group P4_2/m, lies 12 meV per atom below the crystal."]}, "run_times": {"this_property": ["r²SCAN single point (12 atoms, 120 k-points, spin-polarised, light settings): 6 s on 16 vCPUs (AMD EPYC).", "r²SCAN single point with exchange couplings (12 atoms, 160 k-points, spin-polarised): 90 s on 16 vCPUs (Intel Xeon).", "UppASD, classical Heisenberg Monte Carlo temperature scan with the model's ground state and spin waves (4 spins and 684 couplings per cell, supercells of some thousands of spins): 2.0 min on 2 vCPUs (AMD EPYC).", "Together these used 30 vCPU-minutes."]}}